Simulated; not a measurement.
{"what": "The passage of one Zn atom through graphene with a six-atom hole (one ring).", "series": ["Metals through graphene with a six-atom hole (one ring) (the metal changes)", "Zn through openings in graphene (the opening changes)", "Zn through sheets with a six-atom hole (one ring) (the sheet changes)"], "method": "Plane-wave PAW DFT in our DFT code, with a smooth cutoff about 390 eV, Gaussian smearing of 0.05 eV, a dipole correction and a search for lower electronic states at each minimum and top. Structures, and every value that names no other method, are from r²SCAN+rVV10 on a shifted 2×2 k-mesh, at its own lattice constant. The values of HSE06+rVV10, rev-vdW-DF2, RPBE are single points at those structures, and not their own minima or saddles. HSE06's rVV10 has our DFT code's own fitted damping. RPBE has no dispersion. Each value under energies includes the change that r²SCAN+rVV10 gave on a shifted 4×4 k-mesh. The periodic cell is neutral, with one guest, and the sheet free-standing, with no substrate, metal film or field. Energies are static, with no zero-point or thermal terms, and with collinear spin and no spin–orbit coupling.", "search": "The learned potential PET-MAD-S 1.6 proposed the structures: it dropped the atom on up to ten spots of each face (or of one, where they're alike) and put it at 16 random places in the sheet, all within 3.4 Å of the defect's middle. The minima and tops given here were then relaxed in r²SCAN+rVV10, with every atom free and the cell fixed, the tops by a climbing elastic band. The atom was also dropped into the widest channel in r²SCAN+rVV10 itself. The path is the lowest over all those hops, which may be joined through copies by symmetry. Hops that looked far lower than the highest weren't climbed. No path was tried on which the atom stays behind in place of one of the sheet's, so a lower route may exist.", "lab_check": "The barriers are unchecked, as we found no measured one for a metal's passage through a known opening. Against related measurements, mostly on supported sheets or bulk crystals, r²SCAN+rVV10 missed two of our marks. Taking a top under the free atom's energy plus 0.3 eV as passable, it gave 4 of 5 reported outcomes (3 of them inferred with DFT's help), but not the only one that was blocked, Au at bilayer silica. For K on graphene it gave a binding 46% (0.46 eV) stronger, and a height just over 7% lower, than those on graphite, against marks of 25% and 7%. It met our marks on 6 bond lengths in graphene's holes (1.2% off on average; 4 are EXAFS fits of N-doped carbon powders) and on adatoms' sites and magnetism (5 of 6 right, but not Co's site).", "known_errors": "The search can miss a lower path or minimum. A second one, with other random starts and twice the effort, moved 5 of 58 random cases' barriers by over 0.1 eV: one down by 0.4 eV (53%), and four up by 8 to 14%. Another learned potential led DFT to a barrier over 0.1 eV lower in 2 of 27 (by 4 to 5%), and to such a deeper minimum in 1 of 28 (by 7% of its binding). Cells about twice as large moved 10 barriers by 0.05 eV on average (1.5% of their mean, but 45% of the smallest), and their binding energies by up to 7%, though the cases that depend most on the k-mesh weren't among them. In 4 cases VASP, on the same structures, differed by up to 0.02 eV in the barrier (at most 8%) and up to 0.13 eV in the binding energy (29% of that one).", "definitions": "A minimum counts if the guest has pulled none of the sheet's atoms from its place and lies within 4.2 Å of the defect's axis, or else only where no other was found. A landing is the lowest such one that an atom dropped from that side relaxed into, which can lie within the sheet, or at which the proposed paths stopped at over 0.5 Å from the middle on that side, if the way from there has the same top. A barrier is the path's top over that landing, so it leaves out the energy to get away again afterwards. The binding energy is the free atom's and the empty sheet's, less that of the deepest minimum that counts, which needn't lie on the path. A height is over the sheet's middle plane, as that lies about the atom. The solid metal is hcp Zn.", "empty_sheet": {"cell": "C66", "unstrained_lattice_constant_A": 2.455, "faces_are_alike": true, "widest_straight_channel_radius_to_the_nuclei_A": 2.92, "buckling_A": 0.0, "cell_moment_muB": {"r²SCAN+rVV10": 0.0, "HSE06+rVV10": 0.0, "rev-vdW-DF2": 0.0, "RPBE": 0.0}, "work_function_of_the_upper_face_eV": 4.36, "about": "This is the lowest form that was found from starts near the plain cut. One whose atoms have hopped to other sites could be lower.", "largest_move_as_the_opening_relaxed_A": 0.09}, "free_atom_moment_muB": {"r²SCAN+rVV10": 0.0, "HSE06+rVV10": 0.0, "rev-vdW-DF2": 0.0, "RPBE": 0.0}, "outcome": "From above the atom relaxes as far as it does from below, so no barrier was found on the way in. What holds it back is the depth of its minimum. In r²SCAN+rVV10 the opening holds the atom 3.5 eV more tightly than the perfect sheet does, so getting away costs more than passing.", "energies": {"barrier_from_above_eV": {"r²SCAN+rVV10": 0.0}, "binding_energy_eV": {"r²SCAN+rVV10": 3.62, "HSE06+rVV10": 3.75, "rev-vdW-DF2": 3.59, "RPBE": 3.09}, "deepest_minimum_over_the_solid_metal_eV": {"r²SCAN+rVV10": -1.93}, "deepest_minimum_over_an_adatom_on_the_perfect_sheet_eV": {"r²SCAN+rVV10": -3.47, "HSE06+rVV10": -3.6, "rev-vdW-DF2": -3.47, "RPBE": -3.18}}, "agreement": {"binding_energy": "The 4 functionals span 0.66 eV (18% of r²SCAN+rVV10's value), and agree on the sign."}, "landing_from_above": {"height_A": -0.0, "nearest_neighbours_A": {"C": [1.96, 1.96]}, "guest_hirshfeld_moment_muB": 0.0, "guest_bader_charge_e": 0.85, "largest_move_of_a_sheet_atom_A": 0.07, "cell_moment_muB": {"r²SCAN+rVV10": 0.0, "HSE06+rVV10": 0.0, "rev-vdW-DF2": 0.0, "RPBE": 0.0}, "work_function_of_the_upper_face_eV": 4.27}, "structures": {"about": "Cartesian positions in Å, from r²SCAN+rVV10, of the guest and of 24 of the sheet's atoms about its way.", "cell": [[14.728, 0.0, 0.0], [-7.364, 12.755, 0.0], [0.0, 0.0, 14.0]], "empty": ["C -1.22 3.55 0.00", "C 0.00 2.92 0.00", "C -1.23 4.97 0.00", "C 2.46 -2.83 0.00", "C 2.53 -1.46 0.00", "C 2.53 1.46 0.00", "C 3.68 0.71 0.00", "C 1.22 3.55 0.00", "C 2.46 2.83 0.00", "C 3.68 -0.71 0.00", "C -3.69 -3.55 0.00", "C -4.92 -1.42 0.00", "C -4.92 1.42 0.00", "C -3.68 0.71 0.00", "C -1.23 -4.97 0.00", "C -2.46 -2.83 0.00", "C -1.22 -3.55 0.00", "C -3.68 -0.71 0.00", "C -2.53 -1.46 0.00", "C -2.53 1.46 0.00", "C -3.69 3.55 0.00", "C -2.46 2.83 0.00", "C 0.00 -2.92 0.00", "C 1.22 -3.55 0.00"], "landing_from_above": ["Zn -1.13 0.00 0.00", "C -1.23 3.54 0.00", "C -0.01 2.92 0.00", "C -1.23 4.96 0.00", "C 2.45 -2.83 0.00", "C 2.53 -1.46 0.00", "C 2.53 1.46 0.01", "C 3.68 0.71 0.01", "C 1.22 3.54 0.00", "C 2.45 2.83 0.01", "C 3.68 -0.71 0.01", "C -3.69 -3.54 0.00", "C -4.91 -1.42 0.01", "C -4.91 1.42 0.01", "C -3.67 0.73 0.01", "C -1.23 -4.96 -0.01", "C -2.47 -2.82 0.00", "C -1.23 -3.54 0.00", "C -3.67 -0.73 0.01", "C -2.47 -1.43 0.01", "C -2.47 1.43 0.01", "C -3.69 3.54 0.00", "C -2.47 2.82 0.00", "C -0.01 -2.92 0.00", "C 1.22 -3.54 -0.01"]}, "run_times": ["relaxation with r²SCAN+rVV10 in our DFT code (2 atoms): 4 s on 8 vCPUs (AMD EPYC).", "starting structures, relaxed by the learned potential PET-MAD-S 1.6 (66 atoms): 50 s on 4 vCPUs (AMD EPYC).", "r²SCAN+rVV10 relaxations in our DFT code, with searches for lower electronic states, 22 runs (66 to 67 atoms): 108 to 349 s each on 16 vCPUs (AMD EPYC, Intel Xeon).", "a search for resting places and paths, by the learned potential PET-MAD-S 1.6 (67 atoms): 73 s on 8 vCPUs (AMD EPYC).", "single points in our DFT code, with searches for lower electronic states, by r²SCAN+rVV10, rev-vdW-DF2, RPBE, 3 runs (1 to 67 atoms): 28 to 921 s each on 16 vCPUs (AMD EPYC, Intel Xeon).", "HSE06+rVV10 single point in our DFT code, started from r²SCAN+rVV10's, with searches for lower electronic states (67 atoms): 511 s on 16 vCPUs (Intel Xeon).", "HSE06+rVV10 single point in our DFT code, started from r²SCAN+rVV10's, with searches for lower electronic states, 2 runs (1 to 66 atoms): 15 to 26 s each on one H200.", "r²SCAN+rVV10 relaxation of the solid metal in our DFT code (2 atoms): 16 s on 8 vCPUs (AMD EPYC)."]}